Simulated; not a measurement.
{"formula": "K2Cd(CN)4", "space_group": "Fd-3m", "property": "relaxed structure and ground state", "method": {"name": "r²SCAN0", "program": "dft", "in_general": "The crystal is relaxed with density functional theory in a plane-wave PAW code, using r²SCAN0, a hybrid of r²SCAN with a quarter of exact exchange, with spin. DFT starts from a learned potential's guess (PET-MAD or PET-OMat) where that lies near the starting structure, and from the starting structure too where the guess goes far. A few collinear magnetic orders are tried wherever a moment survives, and the relaxation keeps the starting symmetry unless such an order lowers it. All this is at 0 K, for perfectly ordered crystals, without zero-point energy, spin–orbit coupling, a Hubbard U or long-range dispersion forces. Here r²SCAN relaxes each crystal first and searches its magnetic orders. r²SCAN0 then relaxes it again on a coarser k-mesh, and its energy is corrected to the usual mesh by the change that r²SCAN shows between the two. In HSE06, where we tested it, that leaves an error of about 2 meV per atom in an insulator, and up to 20 in a metal. Where both functionals give a crystal no moments and a gap of over 0.15 eV, and r²SCAN shows that the coarser mesh displaces its structure, that is corrected in the same way."}, "values": {"volume_Å3_per_atom": 24.14, "density_g_per_cm3": 1.84, "formation_energy_eV_per_atom": -0.121, "band_gap_eV": 8.77, "least_direct_gap_eV": 8.85, "magnetic_order": "none"}, "structure": {"origin_choice": 2, "cell": {"a": 12.855}, "sites": [["K", "16c", 0, 0, 0], ["Cd", "8b", 0.375, 0.375, 0.375], ["C", "32e", 0.2756, 0.2756, 0.2756], ["N", "32e", 0.2238, 0.2238, 0.2238]], "relaxed_in": "r²SCAN0", "starting_structure": "a calculated one from the Materials Project", "before_relaxation": {"space_group": "Fd-3m", "origin_choice": 2, "cell": {"a": 13.063}, "sites": [["K", "16c", 0, 0, 0], ["Cd", "8b", 0.375, 0.375, 0.375], ["C", "32e", 0.2767, 0.2767, 0.2767], ["N", "32e", 0.2249, 0.2249, 0.2249]]}}, "notes_on_the_results": {"notes": ["Relaxed K₂Cd(CN)₄: space group Fd-3m, 22 atoms in the primitive cell, 24.14 Å³ per atom, 1.84 g/cm³", "Neighbours: K has 6 N at 2.92 Å [KN₆ octahedron, angles 76 to 104°]. Cd has 4 C at 2.21 Å [CdC₄ tetrahedron]. C has 1 N at 1.15 Å and 1 Cd at 2.21 Å (N–C–Cd 180°). N has 1 C at 1.15 Å and 3 K at 2.92 Å.", "Formation energy: −0.121 eV per atom, from bcc K (space group Im-3m), hcp Cd (space group P6_3/mmc), graphite (space group P6_3/mmc) and N₂ molecules.", "Magnetism: no moments.", "r²SCAN had relaxed the crystal to 24.21 Å³ per atom.", "Band gap (r²SCAN0): 8.77 eV, indirect, from X to Γ. The least direct gap is 8.85 eV, at X. On this structure r²SCAN's gap is 6.56 eV, and its least direct gap is 6.63 eV."]}, "run_times": {"this_calculation": ["The learned potential PET-MAD, first guess at the structure, which DFT may not use (22 atoms): 13 s on 4 vCPUs (AMD EPYC).", "r²SCAN single point, 4 runs (22 atoms): from 8 s (2×2×2 k-mesh) to 43 s (16 k-points, spin-polarised) on 4 vCPUs (Intel Xeon), summing to 78 s.", "r²SCAN relaxation (22 atoms, 16 k-points, 4 steps): 15 s on 4 vCPUs (Intel Xeon).", "r²SCAN0 relaxation (22 atoms, 2×2×2 k-mesh, 4 steps): 23 s on 16 vCPUs (AMD EPYC).", "r²SCAN single point with band energies (22 atoms, 16 k-points, bands at 22 k-points): 8 s on 16 vCPUs (AMD EPYC).", "r²SCAN single point with band energies, 2 runs (22 atoms, 16 k-points): 31 s (bands at 6 k-points) and 43 s (bands at 18 k-points) on 4 vCPUs (Intel Xeon).", "r²SCAN0 single point (22 atoms, 2×2×2 k-mesh): 11 s on 16 vCPUs (Intel Xeon).", "Together these used 23 vCPU-minutes."]}}